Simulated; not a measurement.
{"formula": "CeHf3O8", "space_group": "P1", "property": "core-level binding energy in X-ray photoemission", "of": {"line": "O 1s"}, "method": {"name": "HSE06 without the valence electrons' spin–orbit coupling, with a core electron taken out of one atom in a supercell of 48 atoms, and the valence electrons relaxed (ΔSCF)", "program": "dft", "known_error": "In our tests without moments, this calculation in HSE06 missed 25 measured lines of B to Ti by 0.45 eV on average, mostly on the low side."}, "notes": ["The hole leaves the supercell charged. The DFT code adds 0.47 eV for its periodic images, with the electrons' permittivity of 5.2 to 5.5 that it gives in r²SCAN.", "Counted from the valence band's top, an energy tells as much of that top as of the atom's charge, and a spectrum that is counted from the Fermi level would lie higher.", "The sites of O are numbered as the structure lists them, and a value without a site is the mean over its atoms.", "The energies are the calculation's own, with no measured line to set their scale. In the supercell, the DFT code's search for a lower state of the electrons was off. Satellites, vibrations and surfaces are left out.", "The remaining notes are on the crystal's structure and ground state.", "The gap in r²SCAN is typically 20 to 30% too narrow, by our tests.", "With spin–orbit coupling a gap in r²SCAN is usually too narrow, so it needn't be nearer the real one than the gap without."], "structure": {"cell": {"a": 5.154, "b": 5.175, "c": 5.311, "alpha": 91.42, "beta": 90.39, "gamma": 91.58}, "sites": [["Ce", "1a", 0, 0, 0], ["Hf", "1a", 0.0246, 0.5139, 0.4563], ["Hf", "1a", 0.4815, 0.5132, 0.9538], ["Hf", "1a", 0.4838, 0.0194, 0.513], ["O", "1a", 0.2192, 0.2694, 0.705], ["O", "1a", 0.244, 0.7559, 0.74], ["O", "1a", 0.2951, 0.7592, 0.2535], ["O", "1a", 0.2996, 0.2706, 0.2233], ["O", "1a", 0.6626, 0.1782, 0.8456], ["O", "1a", 0.7218, 0.6904, 0.6495], ["O", "1a", 0.8116, 0.6293, 0.1434], ["O", "1a", 0.8166, 0.1615, 0.365]], "relaxed_in": "r²SCAN", "starting_structure": "an ordered model of a disordered alloy, made by putting other elements into a structure from the Materials Project or the Crystallography Open Database and relaxing it with the learned potential PET-OMat"}, "values": {"binding_energy_from_the_valence_band_top_eV": 526.39, "binding_energy_from_the_valence_band_top_by_site_eV": {"O1": 526.62, "O2": 526.78, "O3": 526.68, "O4": 526.35, "O5": 526.25, "O6": 526.07, "O7": 526.28, "O8": 526.12}, "counted_from": "the valence band's top"}, "ground_state": {"method": "r²SCAN", "program": "dft", "energy_above_hull_meV_per_atom": 56, "magnetic_order": "none"}, "notes_on_the_results": {"notes": ["The same calculation in plain r²SCAN gives a mean of 527.76 eV. Part of that difference is the core's own, and alike in all of the element's crystals."]}, "run_times": {"this_property": ["HSE06 single point (12 atoms, 32 k-points): 62 s on 16 vCPUs (AMD EPYC).", "r²SCAN DFPT permittivity and Born charges with their ground state (12 atoms, 128 k-points, 128-point k-mesh for the field's response in a reduced basis): 2.4 min on 16 vCPUs (AMD EPYC).", "pydefect, image-charge correction: 2 s on 4 vCPUs (Intel Xeon).", "HSE06 ΔSCF core-level binding energy from a ground state and a spin-polarised core-hole run, 8 runs (48 atoms, 8 k-points): 27 to 41 min each on 16 vCPUs (AMD EPYC), summing to 4.2 h.", "r²SCAN single point (12 atoms, 32 k-points): 12 s on 4 vCPUs (AMD EPYC).", "r²SCAN ΔSCF core-level binding energy from a ground state and a spin-polarised core-hole run, 8 runs (48 atoms, 8 k-points): 65 to 90 s each on 16 vCPUs (AMD EPYC), summing to 10 min.", "Together these used 71 vCPU-hours."]}}